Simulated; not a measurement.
{"formula": "K3SmGa3B12S12I", "space_group": "P6_322", "property": "relaxed structure and ground state", "method": {"name": "B3LYP", "program": "our DFT code", "in_general": "The crystal is relaxed with density functional theory in our DFT code, a plane-wave PAW code, using B3LYP, a hybrid functional that was fitted to molecules, with a fifth of exact exchange, with spin. DFT starts from a learned potential's guess (PET-MAD or PET-OMat) where that lies near the starting structure, and from the starting structure too where the guess goes far. A few collinear magnetic orders are tried wherever a moment survives, and the relaxation keeps the starting symmetry unless such an order lowers it. All this is at 0 K, for perfectly ordered crystals, without zero-point energy, spin–orbit coupling, a Hubbard U or long-range dispersion forces. Here r²SCAN relaxes each crystal first and searches its magnetic orders. B3LYP then relaxes it again on a coarser k-mesh, and its energy is corrected to the usual mesh by the change that r²SCAN shows between the two. In HSE06, where we tested it, that leaves an error of about 2 meV per atom in an insulator, and up to 20 in a metal. Where both functionals give a crystal no moments and a gap of over 0.15 eV, and r²SCAN shows that the coarser mesh displaces its structure, that is corrected in the same way.", "caveats": ["Sm's empty 4f level may really lie below the conduction band, and narrow the gap.", "Holding 4f in the core can leave false steps in formation energy against La and Lu, which keep it in the valence. We haven't measured them in B3LYP. A frozen 4f shell overstates the lanthanides' contraction. In our r²SCAN tests against measured cells, insulators' volumes were typically 2% too large with Pr or Nd and 1 to 2% too small with Dy to Tm, against 0.5% too large with Y, La or Lu.", "Spin–orbit coupling, which is left out, may narrow this gap. In our tests on 207 iodides, pooled over methods from PBE and r²SCAN to hybrids and G₀W₀, it took 0.2 eV off the gap in the median, and up to 0.5.", "Our PAW files hold the 4f electrons of Sm in the core, as those of a trivalent ion, so its 4f moments and levels are left out unless a method treats that shell by name."]}, "notes": ["Sm is calculated as trivalent, with its 4f electrons held in the core, so their moment and levels are left out. Its PAW file is pslibrary's, regenerated by Quantum ESPRESSO 7.5's atomic code with an added f projector that was set by agreement with VASP."], "values": {"volume_Å3_per_atom": 21.96, "density_g_per_cm3": 2.64, "formation_energy_eV_per_atom": -0.938, "band_gap_eV": 3.82, "least_direct_gap_eV": 3.82, "magnetic_order_without_4f_moments": "none"}, "structure": {"cell": {"a": 13.077, "c": 9.49}, "sites": [["K", "6g", 0.7805, 0, 0], ["Sm", "2c", "1/3", "2/3", 0.25], ["Ga", "6g", 0.459, 0, 0], ["B", "12i", 0.2058, 0.5376, 0.7837], ["B", "12i", 0.2534, 0.5898, 0.6091], ["S", "12i", 0.0689, 0.3958, 0.8219], ["S", "12i", 0.1613, 0.5103, 0.4503], ["I", "2b", 0, 0, 0.25]], "relaxed_in": "B3LYP", "starting_structure": "a measured one from the Crystallography Open Database", "before_relaxation": {"space_group": "P6_322", "cell": {"a": 12.921, "c": 9.318}, "sites": [["K", "6g", 0.7851, 0, 0], ["Sm", "2c", "1/3", "2/3", 0.25], ["Ga", "6g", 0.4618, 0, 0], ["B", "12i", 0.2034, 0.5358, 0.7832], ["B", "12i", 0.2504, 0.5879, 0.6062], ["S", "12i", 0.0645, 0.393, 0.8205], ["S", "12i", 0.1592, 0.5067, 0.4459], ["I", "2b", 0, 0, 0.25]]}}, "measured": ["Measured at an unlisted temperature: a = 12.921 Å and c = 9.318 Å (Guo et al., Chemical Communications, 2009; COD 7104623). The relaxed volume is 4.3% larger. In the measured cell, the relaxed fractional coordinates put every atom within 0.06 Å of its measured place."], "notes_on_the_results": {"notes": ["Relaxed K₃SmGa₃B₁₂S₁₂I: space group P6_322, 64 atoms in the primitive cell, 21.96 Å³ per atom, 2.64 g/cm³", "Neighbours: K has 4 S (2 at 3.33 and 2 at 3.66 Å) and 2 I at 3.72 Å [2 more S at 4.07 Å]. Sm has 6 S at 2.87 Å [SmS₆ octahedron, angles 81 to 104°]. Ga has 4 S (2 at 2.26 and 2 at 2.38 Å) [GaS₄ tetrahedron, angles 103 to 118°]. B1 and B2 have 5 B at 1.76 to 1.82 Å and 1 S at 1.86 to 1.88 Å. S1 has 1 B at 1.86 Å, 1 Ga at 2.26 Å (B–S–Ga 98°) and 1 K at 3.66 Å. S2 has 1 B at 1.88 Å, 1 Ga at 2.38 Å (B–S–Ga 97°), 1 Sm at 2.87 Å and 1 K at 3.33 Å. I has 6 K at 3.72 Å.", "Formation energy: −0.938 eV per atom, from bcc K (space group Im-3m), rhombohedral Sm (space group R-3m), α-Ga (space group Cmce), α-rhombohedral B (space group R-3m), orthorhombic S₈ (space group Fddd) and solid I₂ (space group Cmce).", "Holding 4f in the core can leave false steps in formation energy against La and Lu, which keep it in the valence. We haven't measured them in B3LYP. A frozen 4f shell overstates the lanthanides' contraction. In our r²SCAN tests against measured cells, insulators' volumes were typically 2% too large with Pr or Nd and 1 to 2% too small with Dy to Tm, against 0.5% too large with Y, La or Lu. Sm's empty 4f level may really lie below the conduction band, and narrow the gap.", "Magnetism: no moments. Sm's 4f moment is left out, since its 4f electrons are held in the core.", "r²SCAN had relaxed the crystal to 21.10 Å³ per atom.", "Band gap (B3LYP): 3.82 eV, direct, at Γ. Spin–orbit coupling, which is left out, may narrow this gap. In our tests on 207 iodides, pooled over methods from PBE and r²SCAN to hybrids and G₀W₀, it took 0.2 eV off the gap in the median, and up to 0.5. On this structure r²SCAN's gap is 2.70 eV, and direct."]}, "run_times": {"this_calculation": ["The learned potential PET-OMat, first guess at the structure, which DFT may not use (64 atoms): 14 s on 4 vCPUs (Intel Xeon).", "Our DFT code, r²SCAN single point, 3 runs (64 atoms): from 21 s (12 k-points, spin-polarised) to 68 s (36 k-points) on 16 vCPUs, summing to 2.0 min.", "Our DFT code, r²SCAN single point (64 atoms, 2×2×2 k-mesh): 26 s on 4 vCPUs (AMD EPYC).", "Our DFT code, r²SCAN relaxation (64 atoms, 12 k-points, 6 steps): 22 s on 16 vCPUs (AMD EPYC).", "Our DFT code, B3LYP relaxation (64 atoms, 2×2×2 k-mesh, 5 steps): 21 min on 32 vCPUs (Intel Xeon).", "Our DFT code, r²SCAN single point with band energies, 2 runs (64 atoms, 12 k-points): 18 s (bands at 3 k-points) and 49 s (bands at 28 k-points) on 16 vCPUs (AMD EPYC).", "Our DFT code, B3LYP single point with band energies (64 atoms, 2×2×2 k-mesh, bands at 1 k-point): 14 min on 32 vCPUs (Intel Xeon).", "Together these used 20 vCPU-hours."]}}